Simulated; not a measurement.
{"formula": "ThHfCo2H6", "space_group": "R-3m", "property": "electric field gradients and quadrupole couplings", "method": {"name": "r²SCAN", "program": "dft", "known_error": "In our tests on 74 crystals, none a known magnet or with a U, 83 quadrupole couplings lay typically 10% from the measured ones, but small ones can be far off, and in four salts with nearly degenerate d orbitals Fe's Mössbauer splittings were mostly 1.6 to 3 times too large."}, "notes": ["The gradients are for atoms at rest. Vzz is the tensor's principal value of largest size. A coupling is the size of eQVzz/h, for the isotope's tabulated quadrupole moment Q (Stone, IAEA, INDC(NDS)-0833, 2021).", "Spin–orbit coupling is left out, which can move the gradients at and beside Th and Hf. In our tests it moved some heavy elements' by next to nothing, and Bi's in Bi₂Se₃ by over half.", "We haven't compared a gradient at Th with measurement, so the known error doesn't cover it.", "The gradients are those of the magnetic state, whose order, uneven filling of the orbitals or slight distortion can give a site a gradient or an asymmetry that the structure's symmetry forbids. Where it makes a site's atoms differ, the largest is given. An NQR line leaves out the hyperfine field of that order, which would split it.", "Our tests had no ²H.", "The remaining notes are on the crystal's structure and ground state.", "r²SCAN can give a metal moments that are too large, or that the real one lacks, and can choose the wrong order."], "caution": "Some of these results are doubtful; see the notes after them.", "structure": {"cell": {"a": 4.452, "c": 16.109}, "sites": [["Th", "3a", 0, 0, 0], ["Hf", "3b", 0, 0, 0.5], ["Co", "6c", 0, 0, 0.211], ["H", "18h", 0.1612, 0.8388, 0.3981]], "relaxed_in": "r²SCAN", "starting_structure": "a calculated one from the Alexandria database"}, "values": {"sites": {"Th": {"Vzz_1e21_V_per_m2": -16.8, "asymmetry": 0.0, "isotope": "229Th", "quadrupole_coupling_size_MHz": 1262, "highest_NQR_line_MHz": 379}, "Hf": {"Vzz_1e21_V_per_m2": 12.1, "asymmetry": 0.0, "isotope": "177Hf", "quadrupole_coupling_size_MHz": 990, "highest_NQR_line_MHz": 212}, "Co": {"Vzz_1e21_V_per_m2": -1.54, "asymmetry": 0.0, "Vzz_axis": "along c", "isotope": "59Co", "quadrupole_coupling_size_MHz": 15.7, "highest_NQR_line_MHz": 3.36}, "H": {"Vzz_1e21_V_per_m2": 0.4, "asymmetry": 0.49, "isotope": "2H", "quadrupole_coupling_size_MHz": 0.028, "highest_NQR_line_MHz": 0.024}}}, "ground_state": {"method": "r²SCAN", "program": "dft", "energy_above_hull_meV_per_atom": 0, "magnetic_order": "ferromagnetic"}, "notes_on_the_results": {"notes": ["By Löwdin's projections, Co's d orbitals hold 7.85 electrons, and dxy + dx²−y² − (dxz + dyz)/2 − dz² is −0.13, with z along the axis of Vzz. These counts move charge from anions to cations, so they compare only between sites with like neighbours, and to about 0.03 electron. A positive imbalance makes Vzz more positive, but uneven p orbitals, which aren't counted, often outweigh it.", "At Th, Hf and H, a coarser mesh of k-points may change the gradient by up to a quarter, or by 0.04 × 10²¹ V/m² where it is small."]}, "run_times": {"this_property": ["r²SCAN single point with electric field gradients, 2 runs (10 atoms, spin-polarised): 16 s (1,960 k-points) and 36 s (5,324 k-points) on 16 vCPUs (AMD EPYC).", "r²SCAN single point (10 atoms, 1,323 k-points, spin-polarised): 13 s on 16 vCPUs (AMD EPYC).", "Together these used 17 vCPU-minutes."]}}